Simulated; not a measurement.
{"formula": "Rb2MgBr4", "space_group": "I4/mmm", "property": "refractive index and optical absorption", "method": {"name": "r²SCAN+rVV10 by independent particles, moved to HSE06's gap, without excitons, local fields, phonons or spin–orbit coupling", "program": "dft", "known_error": "In our tests on 54 crystals with direct gaps over 1.2 eV, it missed the refractive index measured below the gap by 3% on average, while Abbe numbers were about a quarter too high, and absorption near the edge was often only half the measured."}, "notes": ["The onsets rest on HSE06's gap, which is too narrow in such halides, and leave out excitons, which lower a real edge and so take back part of that error. In our tests on five, that gap lay from 1.5 eV under the measured edge of absorption to 0.3 above it.", "The remaining notes are on the crystal's structure and ground state.", "The gap of a halide in r²SCAN+rVV10 is typically 25 to 35% too narrow, by our tests."], "caution": "Some of these results are doubtful; see the notes after them.", "values": {"refractive_index_at_long_wavelengths": 1.71, "electronic_permittivity": 2.92, "refractive_index_at_589_nm": 1.74, "birefringence_at_long_wavelengths": 0.003, "birefringence_at_589_nm": 0.003, "abbe_number": 36, "onset_of_direct_absorption_at_1_per_μm_eV": 5.31, "onset_above_band_gap_eV": 0.27, "onset_of_direct_absorption_at_10_per_μm_eV": 5.94, "direct_absorption_at_589_nm_per_μm": 0, "efficiency_of_an_ideal_solar_cell_0.5_μm_thick_by_direct_absorption_percent": 0.0}, "structure": {"cell": {"a": 5.262, "c": 16.884}, "sites": [["Rb", "4e", 0, 0, 0.3584], ["Mg", "2a", 0, 0, 0], ["Br", "4c", 0, 0.5, 0], ["Br", "4e", 0, 0, 0.1586]], "relaxed_in": "r²SCAN+rVV10", "starting_structure": "a calculated one, made by putting other elements into a structure from the Materials Project or the Crystallography Open Database and relaxing it with the learned potential PET-OMat"}, "ground_state": {"method": "r²SCAN+rVV10", "program": "dft", "energy_above_hull_meV_per_atom": 8, "magnetic_order": "none"}, "notes_on_the_results": {"notes": ["Every transition is moved up by 0.49 eV, which makes the least direct gap 5.29 eV, as in HSE06. The band gap in HSE06 is 5.04 eV, and without phonons nothing is absorbed between the two.", "The transition across r²SCAN+rVV10's least direct gap, at Γ, is allowed: its Kane energy 2|p|²/m is 4.92 eV, as a mean over polarisations (7.4 across c and 0.00 along c). That is summed over the 2 transitions within about 0.03 eV of the lowest. Another strong transition lies only 0.04 eV higher, and isn't counted.", "The polarisations' onsets lie close together: their spread, from where one reaches 1 per μm to where all do, is 0.03 eV.", "Up to 12 eV, the mean ε₂, smoothed by 0.1 eV, has a peak of 5.2 at 8.8 eV.", "Spin–orbit coupling, which is left out, narrows the band gap by 0.08 eV, and may move the onsets by as much.", "The remaining notes are on the crystal's structure and ground state.", "Learned potentials relaxed some other structures of this formula and put them higher, and DFT didn't calculate them, so one may still be lower."]}, "run_times": {"this_property": ["HSE06 single point with band energies (7 atoms, 32 k-points, bands at 3 k-points): 8 s on 16 vCPUs (AMD EPYC).", "r²SCAN+rVV10 single point with independent-particle optics (7 atoms, 72 k-points, 69 bands, k·p interpolation between the k-points): 32 s on 4 vCPUs (AMD EPYC).", "r²SCAN+rVV10 single point with independent-particle optics (7 atoms, 72 k-points, 1 k-point for the optics, 23 empty bands): 15 s on 4 vCPUs (AMD EPYC).", "Together these used 5.3 vCPU-minutes."]}}